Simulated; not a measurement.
{"material": "amorphous Zn₅₆Mg₂₀Sn₁₆Ga₈ oxide", "family": "amorphous oxide semiconductors", "design": {"base": "Zn", "second": "Sn", "second_percent": 16, "third": "Mg", "third_percent": 20, "fourth": "Ga", "fourth_percent": 8}, "nominal_atomic_percent": {"Ga": 3.64, "Mg": 9.09, "O": 54.55, "Sn": 7.27, "Zn": 25.45}, "method": "One cell of this glass, which learned potentials quenched from the melt and DFT then relaxed. One cell's values scatter about the glass's. Springs kept the hot anions from pairing. So fast a quench leaves more disorder than a real glass has, and the composition may really crystallise or unmix. VASP then calculated the cells in r²SCAN+rVV10 at one k-point, without spin. A cell counts as relaxed if no force is over 0.15 eV/Å. A learned potential proposes how the ions follow a strain or a field, and directions in which it slides are pinned. That can leave one cell's modulus a fifth too high. The moduli are Voigt's averages, an upper bound. Neighbours are counted within 1.32 times the cation's usual distance to its three nearest anions, and their means are over the cations. The mean bond length averages each kind of bond's median. The formation energy is from the elements' crystals and molecules, whose runs had their own cutoff and k-meshes, with no correction. The electrons' responses are plain r²SCAN's. ε∞ is from our DFT code, by perturbation theory on a 3×3×3 mesh, with the cells as VASP had relaxed them. The ions' part of κ is VASP's, with Born charges from a finite field at one k-point. The spectrum is VASP's, of independent electrons on a 3×3×3 mesh, with the empty bands raised by HSE06's shift. Tauc's line is fitted where α is 30,000 to 200,000 per cm, and no gap is given where it ends well below the cells' lowest transitions. The index is at 633 nm, from our DFT code's ε∞, with that spectrum's dispersion.", "check_against_measurements": {"summary": "Against measurements on dense films and bulk glasses of oxides and oxynitrides, this method's mean error, and its root-mean-square error in a change, were: density 1% low and 5% (45 cases); Young's modulus 18% low and 21% (29 cases); index 1% high and 3% (34 cases); dielectric constant κ 3% low and 37% (76 cases); Tauc gap 13% low and 23% (31 cases, and 1 with no value). Over amorphous materials of all sorts, they were 1% high and 2% for 50 bond lengths, and 1% high and 13% for 53 coordination numbers. No formation energy or thermal conductivity was compared. Those cases had ε∞ from VASP's finite field at one k-point, so the index and κ with our DFT code's ε∞ haven't been compared with measurements.", "properties": {"density": {"bar": "met", "least_change_taken_as_resolved": "12%"}, "Young's modulus": {"bar": "missed, with an error in a change of 21% (23% among films), against a bar of 11% and 64% for predicting no change", "least_change_taken_as_resolved": "26%"}, "refractive index": {"bar": "missed, with an error in a change of 4.1% among films, against a bar of 3.5% and 19% for predicting no change", "least_change_taken_as_resolved": "7%"}, "dielectric constant κ": {"bar": "missed, with an error in a change of 37% (45% among films), against a bar of 15% and 90% for predicting no change", "least_change_taken_as_resolved": "57%"}, "mean bond length": {"bar": "missed, with an error in a change of 2.7% among films, against a bar of 2% and 22% for predicting no change", "least_change_taken_as_resolved": "4%"}, "mean coordination number": {"bar": "missed, with an error in a change of 13% (15% among films), against a bar of 10% and 69% for predicting no change", "least_change_taken_as_resolved": "17%"}}}, "atoms_in_the_cell": {"Ga": 4, "Mg": 9, "O": 55, "Sn": 7, "Zn": 26}, "density_g_per_cm3": 5.415, "youngs_modulus_gpa": 105.641, "mean_coordination": 4.543, "mean_bond_length_angstrom": 2.0, "formation_energy_ev_per_atom": -1.861, "static_dielectric_constant": 14.278, "refractive_index": 2.053, "bulk_modulus_gpa": 110.139, "shear_modulus_gpa": 39.414, "electronic_dielectric_constant": 4.007, "hse06_gap_between_levels_at_gamma_ev": 2.334, "failures": [], "structure_from_the_learned_potential": {"cubic_cell_side_angstrom": 10.645, "positions_angstrom": {"Ga": [[1.452, 9.102, 5.626], [1.665, 0.015, 7.981], [5.733, 5.756, 3.55], [6.207, 6.181, 9.181]], "Mg": [[3.842, 6.986, 5.819], [4.482, 10.208, 6.075], [10.376, 3.413, 4.559], [0.826, 7.366, 9.211], [8.766, 5.701, 3.678], [7.318, 2.325, 9.772], [1.579, 4.765, 0.839], [9.46, 8.378, 3.49], [3.817, 7.206, 1.414]], "O": [[9.009, 0.983, 2.684], [6.669, 3.034, 5.47], [0.186, 5.884, 10.526], [3.317, 9.658, 7.617], [2.844, 8.582, 2.37], [2.429, 8.151, 10.15], [6.796, 5.784, 7.416], [10.484, 9.558, 4.807], [7.833, 8.763, 4.71], [4.268, 5.456, 4.639], [1.15, 1.403, 6.673], [0.499, 3.123, 0.773], [0.834, 0.342, 0.796], [0.745, 9.139, 7.341], [9.177, 7.412, 6.885], [5.104, 4.757, 9.418], [5.129, 1.213, 6.981], [5.319, 8.265, 5.515], [5.612, 4.754, 2.031], [9.54, 4.678, 5.894], [8.916, 3.837, 3.145], [0.062, 3.289, 8.43], [6.59, 2.056, 2.416], [8.414, 3.43, 0.263], [8.342, 0.1, 7.28], [0.138, 8.341, 2.025], [2.007, 7.395, 5.249], [10.326, 6.733, 4.228], [5.224, 10.162, 9.599], [5.411, 7.387, 2.7], [7.706, 6.548, 10.169], [8.025, 0.463, 10.272], [8.324, 7.105, 2.272], [2.704, 10.32, 5.063], [1.364, 4.533, 4.864], [5.111, 7.372, 10.435], [1.406, 6.071, 7.75], [5.218, 0.002, 4.21], [0.931, 2.009, 3.602], [10.64, 0.603, 8.845], [2.606, 4.241, 9.947], [3.661, 0.769, 1.931], [2.584, 1.35, 8.989], [9.342, 1.89, 5.418], [3.705, 2.655, 4.466], [2.432, 5.905, 2.266], [5.415, 2.119, 10.355], [7.126, 5.989, 4.71], [6.46, 9.589, 1.727], [7.959, 2.697, 7.945], [4.151, 6.94, 7.804], [3.031, 3.412, 1.867], [9.913, 8.45, 9.891], [3.388, 3.834, 7.087], [6.805, 8.361, 8.051]], "Sn": [[4.103, 8.557, 9.101], [2.906, 4.395, 3.611], [3.326, 5.247, 8.461], [6.157, 8.998, 3.66], [9.738, 1.783, 7.429], [0.373, 6.039, 5.99], [7.143, 7.403, 6.226]], "Zn": [[9.865, 10.315, 10.398], [4.822, 3.059, 6.064], [1.557, 9.24, 1.035], [1.031, 1.842, 10.094], [9.496, 9.36, 6.567], [9.631, 2.561, 1.738], [5.053, 0.372, 0.697], [9.715, 7.137, 0.869], [4.401, 3.709, 0.381], [6.838, 7.563, 1.061], [1.877, 2.919, 7.823], [1.392, 7.317, 3.171], [7.019, 1.427, 6.624], [3.406, 10.078, 3.283], [7.773, 4.291, 6.617], [1.881, 1.736, 1.89], [2.164, 1.592, 5.044], [10.26, 0.635, 4.072], [4.505, 1.312, 8.799], [4.874, 1.809, 3.157], [7.169, 10.058, 8.883], [7.208, 3.851, 1.656], [7.574, 0.517, 1.545], [8.6, 7.597, 8.798], [9.935, 4.264, 9.975], [7.799, 2.345, 3.995]]}}, "structure_relaxed_by_dft": {"cubic_cell_side_angstrom": 10.622, "positions_angstrom": {"Ga": [[1.463, 9.065, 5.648], [1.661, 0.007, 7.983], [5.731, 5.731, 3.555], [6.181, 6.14, 9.158]], "Mg": [[3.838, 6.958, 5.81], [4.474, 10.191, 6.051], [10.349, 3.397, 4.553], [0.812, 7.415, 9.13], [8.743, 5.714, 3.606], [7.293, 2.324, 9.755], [1.57, 4.782, 0.834], [9.448, 8.379, 3.496], [3.841, 7.156, 1.435]], "O": [[8.993, 0.971, 2.694], [6.652, 3.032, 5.448], [0.198, 5.913, 10.491], [3.313, 9.635, 7.577], [2.87, 8.556, 2.337], [2.403, 8.171, 10.088], [6.768, 5.757, 7.387], [10.467, 9.524, 4.832], [7.827, 8.743, 4.7], [4.267, 5.429, 4.647], [1.144, 1.371, 6.646], [0.495, 3.151, 0.793], [0.836, 0.374, 0.772], [0.746, 9.065, 7.374], [9.154, 7.379, 6.872], [5.079, 4.711, 9.394], [5.099, 1.213, 6.963], [5.312, 8.242, 5.506], [5.589, 4.759, 2.009], [9.568, 4.608, 5.956], [8.901, 3.84, 3.139], [0.077, 3.254, 8.451], [6.584, 2.065, 2.408], [8.397, 3.423, 0.259], [8.299, 0.094, 7.259], [0.153, 8.38, 2.041], [2.011, 7.359, 5.231], [10.292, 6.71, 4.218], [5.21, 10.127, 9.573], [5.413, 7.366, 2.704], [7.688, 6.488, 10.156], [7.996, 0.472, 10.258], [8.314, 7.128, 2.254], [2.706, 10.284, 5.048], [1.353, 4.511, 4.849], [5.083, 7.328, 10.416], [1.41, 6.064, 7.73], [5.23, 0.017, 4.21], [0.923, 2.011, 3.59], [10.595, 0.587, 8.811], [2.581, 4.216, 9.93], [3.653, 0.765, 1.923], [2.566, 1.363, 8.972], [9.319, 1.876, 5.4], [3.697, 2.647, 4.459], [2.429, 5.893, 2.269], [5.409, 2.089, 10.348], [7.146, 5.965, 4.701], [6.431, 9.572, 1.712], [7.93, 2.691, 7.937], [4.149, 6.918, 7.788], [3.034, 3.405, 1.861], [9.862, 8.448, 9.872], [3.374, 3.861, 7.053], [6.781, 8.33, 8.045]], "Sn": [[4.096, 8.536, 9.07], [2.901, 4.377, 3.609], [3.302, 5.239, 8.461], [6.15, 8.981, 3.652], [9.702, 1.784, 7.413], [0.374, 6.012, 5.974], [7.133, 7.384, 6.215]], "Zn": [[9.839, 10.314, 10.395], [4.81, 3.069, 6.05], [1.582, 9.254, 1.021], [0.985, 1.901, 10.035], [9.474, 9.335, 6.59], [9.608, 2.552, 1.734], [5.047, 0.329, 0.703], [9.718, 7.17, 0.867], [4.374, 3.666, 0.373], [6.812, 7.543, 1.038], [1.876, 2.911, 7.747], [1.395, 7.318, 3.167], [6.985, 1.428, 6.603], [3.407, 10.05, 3.273], [7.764, 4.279, 6.595], [1.872, 1.746, 1.861], [2.165, 1.576, 5.019], [10.25, 0.614, 4.074], [4.486, 1.319, 8.789], [4.864, 1.813, 3.141], [7.154, 10.037, 8.865], [7.19, 3.854, 1.648], [7.558, 0.515, 1.554], [8.569, 7.552, 8.791], [9.9, 4.3, 9.96], [7.785, 2.328, 3.99]]}}, "run_times": ["r²SCAN response to a field in our DFT code, 4 runs (97 to 101 atoms): 25 to 33 s each on one H100."]}